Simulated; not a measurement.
{"title": "On bare bixbyite Y₂O₃(111), one Y atom takes 3 Cl and then 2 py", "sort": "ligand addition", "process": "A model of a step in thermal atomic layer etching. Materials and reagents are varied systematically, so this pair needn't be a known or workable etch.", "surface": "bare bixbyite Y₂O₃(111). The reacting atom is one of the top Y atoms, chosen for its low coordination. It starts with 5 O as neighbours.", "notation": "Each energy is that of its equation's right side less the left, so it's negative where energy is released. What isn't in square brackets is a gas. py is pyridine.", "series": [{"series": "On oxides, a metal atom takes 3 Cl and then 2 py", "what_changes": "the surface", "here": "bare bixbyite Y₂O₃(111)"}, {"series": "On the (111) face of a bixbyite oxide, a metal atom takes 3 Cl and then 2 py", "what_changes": "the compound", "here": "Y₂O₃"}, {"series": "On bare bixbyite Y₂O₃(111), one Y atom takes 3 Cl and then 2 of a neutral base", "what_changes": "the ligand", "here": "py"}, {"series": "On bare bixbyite Y₂O₃(111), one Y atom takes 3 Cl and then one py after another", "what_changes": "their number", "here": 2}], "method": {"slab": "The slab was cut from the bulk crystal, with 3 trilayers, of which the lowest is held. Its back is bare and relaxed. For this record DFT relaxed all but the 40 held atoms of the slab's 120 (Y₄₈O₇₂), in a periodic cell of 14.97 by 14.97 Å at 120° (1.94 nm²) that is 27.5 Å high.", "dft": "Plane-wave PAW DFT in our DFT code, with a cutoff of 570 eV (around which the plane waves fade out), the Γ point alone, Gaussian smearing of 0.02 eV and a dipole correction. Each gas is one molecule in a box, at the same cutoff. Structures were converged on r²SCAN+rVV10's own forces, to 0.03 eV/Å unless a doubt says otherwise, by our optimiser, in which a learned potential only chooses the next point. Each energy is then a single point with a search for lower electronic states, magnetic ones included. The values in HSE06-D3(BJ), rev-vdW-DF2, RPBE and ωB97M-V are such single points on r²SCAN+rVV10's structures, and not those methods' own minima or saddles. RPBE has no dispersion term, so can put a state that dispersion binds, as it does a large adsorbed molecule, far too high.", "search": "Each changed surface was searched with the potential PET-MAD-S 1.6, learned from r²SCAN without spin, with D3(BJ) added, in 480 to 960 relaxations from random starts, short hot dynamics, ligands placed anew, hops of anions and hops of protons. Only forms in which every ligand is whole and bonded to the reacting atom, and no other metal atom has moved by over 1.6 Å, were counted. Those counts include a deeper search, from new starts and with more moves of anions, for the surface with 3 Cl and 1 py on its Y atom and 3 H on its O atoms, the surface with 3 Cl and 2 py on its Y atom and 3 H on its O atoms and the surface without its Y atom and with 3 H in its place. Some of its starts had the Cl and OH where other ligands' searches had put them. The vacancy was also searched without the limit on moves, which gained 0.1 eV at most. Molecules' shapes and spins were searched with the learned potential OrbMol-v2. DFT relaxed the lowest one or few of each, and its own lowest is given. A lower form may exist.", "crystal": "The bulk crystal is Y₂O₃ in the space group Ia-3, relaxed in r²SCAN+rVV10, with a 3×3×3 mesh of k-points."}, "known_errors": ["This sort of step hasn't been checked against measurements on surfaces.", "A search with twice the effort and another seed led DFT to a form of one of the changed surfaces over 0.1 eV lower in 11 of 46 repeated cases (by up to 1.33 eV). Those repeats were made without any deeper search. On halides, slabs with 1.5 to 2.1 times the atoms changed 12 cases' energies by 0.076 eV on average (2.1% of their mean size), and by at most 0.22. VASP, on the same structures and where it found the same total moments, changed 26 cases' energies by 0.035 eV on average (1.3% of their mean size), and by at most 0.18. A finer k-mesh changed 24 cases' energies by 0.007 eV on average (0.2% of their mean size), and by at most 0.08.", "With two or more ligands on the atom, one search alone can miss a far lower form. ", "Molecules and crystals passed our check of the changes between like cases, against measured or tabulated enthalpies, which include the vibrations that these energies lack. r²SCAN+rVV10's mean errors, with their shares of the enthalpies' mean size, were 0.17 eV (5%) for 19 sublimations of halides, 0.10 eV (9%) for 13 gaseous dimers and adducts, 0.31 eV (33%) for 9 gas reactions that each exchange two to four F for Cl (half of it from InF₃ alone) and 0.33 eV (35%) for 4 reactions that form gaseous acetylacetonates. In the first two groups its values mostly lie above the enthalpies. On r²SCAN+rVV10's structures the four shares were 4, 8, 50 and 52% in HSE06-D3(BJ); 11, 10, 39 and 46% in rev-vdW-DF2; 43, 42, 41 and 53% in RPBE; 4, 5, 35 and 24% in ωB97M-V.", "Energies are electronic ones, extrapolated to no smearing, with no zero-point, thermal or entropy terms and no spin–orbit coupling. They hold for this slab and coverage, and the slab's size wasn't varied for this case.", "These are differences between minima. No barrier was calculated, nor any decomposition of the ligands, and each gas is the one written molecule, though some would condense or form larger ones."], "values": [{"quantity": "energy to take up the last ligand", "definition": "[the surface with 3 Cl and 1 py on its Y atom and 3 H on its O atoms] + pyridine → [the surface with 3 Cl and 2 py on its Y atom and 3 H on its O atoms]", "eV": {"r²SCAN+rVV10": -0.61, "HSE06-D3(BJ)": -0.65, "rev-vdW-DF2": -0.49, "RPBE": 0.37, "ωB97M-V": -0.68}, "agreement": "The 4 methods with dispersion agree on the sign, and span 0.19 eV, or 31% of r²SCAN+rVV10's value. RPBE, without dispersion, has the opposite sign to r²SCAN+rVV10."}, {"quantity": "energy for the atom to leave with its ligands", "definition": "[the surface with 3 Cl and 2 py on its Y atom and 3 H on its O atoms] → [the surface without its Y atom and with 3 H in its place] + YCl₃(py)₂", "eV": {"r²SCAN+rVV10": 5.98, "HSE06-D3(BJ)": 6.17, "rev-vdW-DF2": 5.29, "RPBE": 2.65, "ωB97M-V": 6.43}, "agreement": "The 4 methods with dispersion agree on the sign, and span 1.14 eV, or 19% of r²SCAN+rVV10's value. RPBE, without dispersion, has the same sign as r²SCAN+rVV10."}, {"quantity": "energy of the whole removal from this site", "definition": "[the starting surface] + 3 HCl + 2 pyridine → [the surface without its Y atom and with 3 H in its place] + YCl₃(py)₂", "eV": {"r²SCAN+rVV10": -3.08, "HSE06-D3(BJ)": -3.03, "rev-vdW-DF2": -2.8, "RPBE": -2.68, "ωB97M-V": -2.98}, "agreement": "The 4 methods with dispersion agree on the sign, and span 0.28 eV, or 9% of r²SCAN+rVV10's value. RPBE, without dispersion, has the same sign as r²SCAN+rVV10."}, {"quantity": "energy of the whole removal from the bulk crystal", "definition": "[one Y atom's share of the bulk crystal] + 3 HCl + 2 pyridine → YCl₃(py)₂ + 1.5 H₂O", "eV": {"r²SCAN+rVV10": -1.66, "HSE06-D3(BJ)": -1.63, "rev-vdW-DF2": -1.55, "RPBE": -1.8, "ωB97M-V": -1.6}, "agreement": "The 4 methods with dispersion agree on the sign, and span 0.11 eV, or 7% of r²SCAN+rVV10's value. RPBE, without dispersion, has the same sign as r²SCAN+rVV10."}], "notes": ["In the search for the surface with 3 Cl and 1 py on its Y atom and 3 H on its O atoms, the learned potential met a form 0.93 eV below its own lowest, in which a ligand was no longer bonded to the reacting atom, and which DFT didn't calculate. That form was passed over, so the state may be metastable.", "With 3 Cl and 1 py, 1 Cl lies under the surface, and no way there was calculated. So that state's energy isn't that of binding on top.", "With 3 Cl and 1 py, 2 of the surface's own O have changed site. That state's energy includes this, on which the methods can differ much.", "In the search for the surface with 3 Cl and 2 py on its Y atom and 3 H on its O atoms, the learned potential met a form 1.42 eV below its own lowest, in which a ligand was no longer bonded to the reacting atom, and which DFT didn't calculate. That form was passed over, so the state may be metastable.", "With 3 Cl and 2 py, 1 Cl lies under the surface, and no way there was calculated. So that state's energy isn't that of binding on top.", "With 3 Cl and 2 py, 2 of the surface's own O have changed site. That state's energy includes this, on which the methods can differ much."], "states": {"about": "All of these are r²SCAN+rVV10's, unless a key names another method. An atom's number is its place in the cell, and a bonded neighbour is any atom within about 1.3 times the sum of the covalent radii. A slab's gap and edges are those of the whole thin slab at its k-points, surface states and underside included, so they aren't the material's own. Where a molecule has no bound empty level, its LUMO is a state of its box. The dipole is the whole cell's, and is positive where its positive end is on top. Numbers differ from state to state. Positions are those of the reacting atom, its ligands and their bonded neighbours, or of the atoms around a vacancy, with the vacuum along +z.", "each": [{"state": "the starting surface", "formula": "Y₄₈O₇₂", "bonded_neighbours_Å": {"Y106": "O115 2.18, O80 2.20, O111 2.24, O109 2.24, O88 2.40"}, "bonds_that_tie_it_to_the_surface_Å": {"Y106": [2.18, 2.2, 2.24, 2.24, 2.4]}, "bader_charges_e": {"Y106": 2.19}, "gap_eV": {"r²SCAN+rVV10": 3.51, "HSE06-D3(BJ)": 4.38}, "band_edges_from_the_vacuum_eV": {"r²SCAN+rVV10": {"highest_filled": -5.7, "lowest_empty": -2.19}, "HSE06-D3(BJ)": {"highest_filled": -6.37, "lowest_empty": -1.99}}, "dipole_e_Å": 0.0, "positions_Å": "O80 9.28 3.36 11.06; O88 9.46 0.75 12.39; Y106 9.36 3.00 13.22; O109 7.29 2.23 13.59; O111 9.39 5.20 13.59; O115 11.37 2.33 13.72"}, {"state": "the surface with 3 Cl and 1 py on its Y atom and 3 H on its O atoms", "formula": "Y₄₈C₅H₈NO₇₂Cl₃", "other_starts_relaxed_by_dft_lie_higher_by_eV": [0.0, 1.0, 1.88, 2.01, 2.02, 2.19], "bonded_neighbours_Å": {"Y106": "O115 2.15, O111 2.20, O88 2.27, N127 2.47, Cl124 2.70, Cl122 2.94, Cl123 3.15", "H121": "O109 0.96", "H125": "O80 0.96", "H126": "O119 0.96"}, "bonds_that_tie_it_to_the_surface_Å": {"Y106": [2.15, 2.2, 2.27]}, "ligands'_bonds_to_metal_atoms_Å": ["Cl: Cl122–Y101 2.95, Cl122–Y104 2.80, Cl122–Y106 2.94", "Cl: Cl123–Y99 2.84, Cl123–Y103 2.90, Cl123–Y106 3.15", "Cl: Cl124–Y53 2.74, Cl124–Y60 2.74, Cl124–Y68 3.14, Cl124–Y106 2.70", "py: N127–Y106 2.47"], "rise_from_its_starting_place_Å": 0.79, "bader_charges_e": {"Y106": 2.19, "Cl122": -0.81, "Cl123": -0.82, "Cl124": -0.82, "N127": -1.34, "sum over the ligands": -2.4}, "gap_eV": {"r²SCAN+rVV10": 3.1, "HSE06-D3(BJ)": 4.16}, "dipole_e_Å": 0.55}, {"state": "the surface with 3 Cl and 2 py on its Y atom and 3 H on its O atoms", "formula": "Y₄₈C₁₀H₁₃N₂O₇₂Cl₃", "other_starts_relaxed_by_dft_lie_higher_by_eV": [0.0, 0.44, 1.58, 1.8, 1.96, 2.05], "bonded_neighbours_Å": {"Y106": "O115 2.17, O111 2.21, O88 2.48, N126 2.65, N138 2.74, Cl137 2.83, Cl123 2.85, Cl122 2.94", "H121": "O109 0.96", "H124": "O80 0.96", "H125": "O119 0.96"}, "bonds_that_tie_it_to_the_surface_Å": {"Y106": [2.17, 2.21, 2.48]}, "ligands'_bonds_to_metal_atoms_Å": ["Cl: Cl122–Y101 2.93, Cl122–Y104 2.79, Cl122–Y106 2.94", "Cl: Cl123–Y99 2.88, Cl123–Y103 3.02, Cl123–Y106 2.85", "py: N126–Y106 2.65", "Cl: Cl137–Y53 2.76, Cl137–Y60 2.75, Cl137–Y68 3.08, Cl137–Y106 2.83", "py: N138–Y106 2.74"], "rise_from_its_starting_place_Å": 1.01, "bader_charges_e": {"Y106": 2.21, "Cl122": -0.8, "Cl123": -0.81, "N126": -1.31, "Cl137": -0.81, "N138": -1.31, "sum over the ligands": -2.41}, "gap_eV": {"r²SCAN+rVV10": 3.17, "HSE06-D3(BJ)": 4.23}, "band_edges_from_the_vacuum_eV": {"r²SCAN+rVV10": {"highest_filled": -4.92, "lowest_empty": -1.75}, "HSE06-D3(BJ)": {"highest_filled": -5.59, "lowest_empty": -1.37}}, "dipole_e_Å": 0.77, "positions_Å": "Y53 11.14 4.27 9.76; Y60 7.35 4.38 9.91; Y68 9.11 1.09 10.27; O80 11.23 8.78 14.34; O88 9.49 0.77 12.39; Y99 7.42 -0.10 13.05; Y101 11.41 6.70 13.11; Y103 11.54 0.08 13.22; Y104 7.51 6.65 13.20; Y106 9.30 2.41 14.24; O109 16.78 5.21 14.37; O111 7.23 2.06 13.58; O115 11.43 2.22 13.83; O119 14.89 2.05 14.26; H121 16.71 5.32 15.32; Cl122 9.41 5.31 14.74; Cl123 9.30 -0.26 15.22; H124 11.32 8.81 15.30; H125 14.65 1.97 15.19; N126 10.64 2.67 16.51; C127 10.48 1.88 17.57; C128 11.40 1.79 18.61; C129 12.54 2.58 18.55; C130 12.71 3.43 17.46; C131 11.74 3.43 16.46; H132 9.58 1.27 17.57; H133 11.22 1.11 19.43; H134 13.28 2.54 19.34; H135 13.57 4.07 17.37; H136 11.86 4.06 15.58; Cl137 9.31 3.78 11.76; N138 7.61 2.81 16.36; C139 6.45 2.13 16.38; C140 5.43 2.42 17.27; C141 5.60 3.44 18.19; C142 6.80 4.14 18.18; C143 7.78 3.78 17.26; H144 6.33 1.36 15.63; H145 4.51 1.84 17.22; H146 4.82 3.70 18.89; H147 6.99 4.95 18.87; H148 8.72 4.31 17.23"}, {"state": "pyridine", "formula": "C₅H₅N", "bader_charges_e": {"N1": -1.24}}, {"state": "the surface without its Y atom and with 3 H in its place", "formula": "Y₄₇H₃O₇₂", "other_starts_relaxed_by_dft_lie_higher_by_eV": [0.07, 0.17], "bonded_neighbours_Å": {"H120": "O108 0.97", "H121": "O110 0.96", "H122": "O114 0.96", "O80": "Y60 2.18, Y53 2.19, Y68 2.25", "O108": "H120 0.97, Y106 2.28, Y99 2.29", "O88": "Y99 2.20, Y68 2.22, Y103 2.22", "O114": "H122 0.96, Y103 2.25, Y98 2.29", "O110": "H121 0.96, Y104 2.28, Y101 2.30"}, "gap_eV": {"r²SCAN+rVV10": 3.47, "HSE06-D3(BJ)": 4.33}, "dipole_e_Å": 0.17, "positions_Å": "O80 9.27 3.40 10.96; O88 9.50 0.53 12.39; O108 7.21 2.18 13.59; O110 9.44 5.61 14.13; O114 11.70 2.14 14.16; H120 8.04 2.54 13.25; H121 9.41 4.77 14.59; H122 11.26 2.61 14.87"}, {"state": "YCl₃(py)₂", "formula": "YC₁₀H₁₀N₂Cl₃", "bonded_neighbours_Å": {"Y1": "N16 2.47, N5 2.47, Cl2 2.49, Cl4 2.49, Cl3 2.52"}, "bader_charges_e": {"Y1": 2.16, "Cl2": -0.75, "Cl3": -0.76, "Cl4": -0.75, "N5": -1.36, "N16": -1.36}, "homo_lumo_gap_eV": {"r²SCAN+rVV10": 4.17, "HSE06-D3(BJ)": 5.14}, "positions_Å": "Y1 11.01 11.43 8.83; Cl2 12.60 13.06 9.84; Cl3 9.14 10.31 10.09; Cl4 11.50 11.03 6.41; N5 12.49 9.55 9.46; C6 13.75 9.62 9.00; C7 14.69 8.64 9.27; C8 14.32 7.54 10.03; C9 13.02 7.47 10.50; C10 12.14 8.49 10.20; H11 14.00 10.49 8.41; H12 15.70 8.74 8.88; H13 15.04 6.76 10.25; H14 12.69 6.63 11.10; H15 11.11 8.48 10.54; N16 9.46 13.25 8.25; C17 8.19 13.36 8.66; C18 7.38 14.43 8.32; C19 7.91 15.44 7.52; C20 9.23 15.33 7.09; C21 9.96 14.23 7.48; H22 7.82 12.55 9.28; H23 6.36 14.47 8.67; H24 7.31 16.29 7.24; H25 9.68 16.09 6.47; H26 11.00 14.11 7.17"}, {"state": "HCl", "formula": "HCl", "bonded_neighbours_Å": {"H1": "Cl2 1.28"}, "bader_charges_e": {"H1": 0.29, "Cl2": -0.29}}, {"state": "H₂O", "formula": "H₂O", "bonded_neighbours_Å": {"H1": "O2 0.96"}, "bader_charges_e": {"H1": 0.57, "O2": -1.14}}]}, "run_times": ["r²SCAN+rVV10 relaxation in our DFT code, with the learned potential PET-MAD choosing the steps, 25 runs (120 to 148 atoms): 65 to 1,118 s each on 16 vCPUs (AMD EPYC, AMD EPYC 9755, Intel Xeon, Intel Xeon 6975P-C).", "r²SCAN+rVV10 single point in our DFT code, with a search for lower electronic states, 25 runs (120 to 148 atoms): 119 to 898 s each on 16 vCPUs (AMD EPYC, Intel Xeon, Intel Xeon 6975P-C).", "search for low forms with the learned potential PET-MAD and D3(BJ), 24 runs (122 to 150 atoms): 953 to 8,056 s each on 16 vCPUs (AMD EPYC, Intel Xeon).", "search for low forms with the learned potential PET-MAD and D3(BJ) (120 atoms): 2,345 s on 32 vCPUs (AMD EPYC).", "rev-vdW-DF2 single point in our DFT code, with a search for lower electronic states, 5 runs (120 to 148 atoms): 70 to 142 s each on 16 vCPUs (AMD EPYC, Intel Xeon 6975P-C).", "RPBE single point in our DFT code, with a search for lower electronic states, 5 runs (120 to 148 atoms): 60 to 125 s each on 16 vCPUs (AMD EPYC, AMD EPYC 9755, Intel Xeon, Intel Xeon 6975P-C).", "HSE06-D3(BJ) single point in our DFT code, with a search for lower electronic states, 3 runs (120 to 122 atoms): 18 to 21 s each on one H200.", "ωB97M-V single point in our DFT code, with a search for lower electronic states, 2 runs (120 to 122 atoms): 44 to 51 s each on one H200.", "HSE06-D3(BJ) single point in our DFT code, with a search for lower electronic states, 2 runs (137 to 148 atoms): 27 to 28 s each on one H100.", "ωB97M-V single point in our DFT code, with a search for lower electronic states, 3 runs (122 to 148 atoms): 59 to 64 s each on one H100.", "search for a molecule's low forms with the learned potential OrbMol-v2, 4 runs (2 to 26 atoms): 8 to 113 s each on 8 vCPUs (AMD EPYC, Intel Xeon).", "r²SCAN+rVV10 relaxation of a molecule in our DFT code, with the learned potential OrbMol-v2 choosing the steps, 4 runs (2 to 26 atoms): 13 to 208 s each on 16 vCPUs (AMD EPYC, Intel Xeon).", "r²SCAN+rVV10 single point of a molecule in our DFT code, with a search for lower electronic states, 3 runs (2 to 11 atoms): 32 to 74 s each on 8 vCPUs (AMD EPYC).", "rev-vdW-DF2 single point of a molecule in our DFT code, with a search for lower electronic states, 3 runs (2 to 11 atoms): 18 to 30 s each on 8 vCPUs (AMD EPYC).", "RPBE single point of a molecule in our DFT code, with a search for lower electronic states, 3 runs (2 to 11 atoms): 9 to 16 s each on 8 vCPUs (AMD EPYC).", "HSE06-D3(BJ) single point of a molecule in our DFT code, with a search for lower electronic states, 3 runs (2 to 11 atoms): 17 to 37 s each on 8 vCPUs (AMD EPYC).", "ωB97M-V single point of a molecule in our DFT code, with a search for lower electronic states, 3 runs (2 to 11 atoms): 60 to 92 s each on 8 vCPUs (AMD EPYC).", "r²SCAN+rVV10 single point of a molecule in our DFT code, with a search for lower electronic states (26 atoms): 165 s on 16 vCPUs (AMD EPYC).", "rev-vdW-DF2 single point of a molecule in our DFT code, with a search for lower electronic states (26 atoms): 103 s on 16 vCPUs (Intel Xeon).", "RPBE single point of a molecule in our DFT code, with a search for lower electronic states (26 atoms): 59 s on 16 vCPUs (Intel Xeon).", "HSE06-D3(BJ) single point of a molecule in our DFT code, with a search for lower electronic states (26 atoms): 86 s on 16 vCPUs (AMD EPYC).", "a run of our DFT code that needed more memory (26 atoms): 180 s on 16 vCPUs (AMD EPYC).", "ωB97M-V single point of a molecule in our DFT code, with a search for lower electronic states (26 atoms): 39 s on one H100.", "r²SCAN+rVV10 single point of the bulk crystal in our DFT code, with a search for lower electronic states (40 atoms): 28 s on 16 vCPUs (AMD EPYC).", "rev-vdW-DF2 single point of the bulk crystal in our DFT code, with a search for lower electronic states (40 atoms): 12 s on 16 vCPUs (AMD EPYC).", "RPBE single point of the bulk crystal in our DFT code, with a search for lower electronic states (40 atoms): 16 s on 16 vCPUs (AMD EPYC).", "HSE06-D3(BJ) single point of the bulk crystal in our DFT code, with a search for lower electronic states (40 atoms): 26 s on one H200.", "ωB97M-V single point of the bulk crystal in our DFT code, with a search for lower electronic states (40 atoms): 66 s on one H200."]}